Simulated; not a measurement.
{"formula": "SrHgI2", "space_group": "R-3m", "property": "refractive index and optical absorption", "method": {"name": "r²SCAN+rVV10 by independent particles, moved to HSE06's gap, without excitons, local fields, phonons or spin–orbit coupling", "program": "dft", "known_error": "In our tests on 54 crystals with direct gaps over 1.2 eV, it missed the refractive index measured below the gap by 3% on average, while Abbe numbers were about a quarter too high, and absorption near the edge was often only half the measured."}, "notes": ["If p, d or f levels of Hg and I form a band edge, spin–orbit coupling mixes them, which can brighten a weak or forbidden transition, though not one that parity forbids, and can shrink the spread between polarisations.", "The onsets share the error of HSE06's gap. In our tests on 150 semiconductors to which it gave 1 to 4 eV, HSE06 missed the measured gap by 0.3 eV on average, and was up to about 1 eV too narrow in ionic ones.", "Coordinates of k are in the reciprocal axes of the conventional cell.", "The remaining notes are on the crystal's structure and ground state.", "The gap of a halide in r²SCAN+rVV10 is typically 25 to 35% too narrow, by our tests."], "caution": "Some of these results are doubtful; see the notes after them.", "values": {"refractive_index_at_long_wavelengths": 1.97, "electronic_permittivity": 3.88, "refractive_index_at_589_nm": 2.04, "refractive_index_at_589_nm_by_polarisation": {"across c": 2.03, "along c": 2.07}, "birefringence_at_long_wavelengths": 0.032, "birefringence_at_589_nm": 0.041, "abbe_number": 18, "onset_of_direct_absorption_at_1_per_μm_eV": 4.05, "onset_above_band_gap_eV": 0.15, "onset_of_direct_absorption_at_10_per_μm_eV": 4.54, "direct_absorption_at_589_nm_per_μm": 0, "efficiency_of_an_ideal_solar_cell_0.5_μm_thick_by_direct_absorption_percent": 0.0}, "structure": {"cell": {"a": 4.688, "c": 28.266}, "sites": [["Sr", "3a", 0, 0, 0], ["Hg", "3b", 0, 0, 0.5], ["I", "6c", 0, 0, 0.2682]], "relaxed_in": "r²SCAN+rVV10", "starting_structure": "a calculated one from the Alexandria database"}, "ground_state": {"method": "r²SCAN+rVV10", "program": "dft", "energy_above_hull_meV_per_atom": 122, "magnetic_order": "none"}, "notes_on_the_results": {"notes": ["Every transition is moved up by 0.36 eV, which makes the least direct gap 3.99 eV, as in HSE06. The band gap in HSE06 is 3.90 eV, and without phonons nothing is absorbed between the two.", "The transition across r²SCAN+rVV10's least direct gap, at the zone-boundary point k = (0.5, 0, 0.5), is weak: its Kane energy 2|p|²/m is 0.33 eV, as a mean over polarisations (0.07 across c and 0.84 along c). The first transition at that point whose mean Kane energy is 1 eV or more lies 0.64 eV higher.", "Some polarisation reaches 1 per μm at 4.01 eV, and at 4.50 eV all of them do, a spread of 0.49 eV. By axis, it is first reached at 4.50 eV across c and 4.01 eV along c.", "Up to 11 eV, the mean ε₂, smoothed by 0.1 eV, has peaks of 3.6 at 4.8 eV, 7.8 at 5.7 eV, 7.2 at 6.3 eV and 5.4 at 7.5 eV.", "Spin–orbit coupling, which is left out, narrows the least direct gap by 0.11 eV, and may move the onsets by as much.", "The remaining notes are on the crystal's structure and ground state.", "The crystal's strongest bonds, judged by their lengths, formed layers before its relaxation, and now form a three-dimensional network."]}, "run_times": {"this_property": ["HSE06 single point (4 atoms, 32 k-points): 5 s on 16 vCPUs (Intel Xeon).", "r²SCAN+rVV10 single point with independent-particle optics (4 atoms, 100 k-points, 68 bands, k·p interpolation between the k-points): 37 s on 4 vCPUs (Intel Xeon).", "r²SCAN+rVV10 single point with independent-particle optics (4 atoms, 100 k-points, 1 k-point for the optics, 19 empty bands): 20 s on 4 vCPUs (Intel Xeon).", "Together these used 5.1 vCPU-minutes."]}}